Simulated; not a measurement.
{"material": "amorphous Si₅₀Mg₄₀Li₁₀ oxide", "family": "silicate glasses and oxynitrides", "design": {"base": "Si", "second": "Li", "second_percent": 10, "third": "Mg", "third_percent": 40, "fourth": null, "fourth_percent": 0, "nitrogen": 0}, "nominal_atomic_percent": {"Li": 4.08, "Mg": 16.33, "O": 59.18, "Si": 20.41}, "method": "One cell of this glass, which learned potentials quenched from the melt and DFT then relaxed. One cell's values scatter about the glass's. Springs kept the hot anions from pairing. So fast a quench leaves more disorder than a real glass has, and the composition may really crystallise or unmix. VASP then calculated the cells in r²SCAN+rVV10 at one k-point, without spin. A cell counts as relaxed if no force is over 0.15 eV/Å. A learned potential proposes how the ions follow a strain or a field, and directions in which it slides are pinned. That can leave one cell's modulus a fifth too high. The moduli are Voigt's averages, an upper bound. Neighbours are counted within 1.32 times the cation's usual distance to its three nearest anions, and their means are over the cations. The mean bond length averages each kind of bond's median. The formation energy is from the elements' crystals and molecules, whose runs had their own cutoff and k-meshes, with no correction. The electrons' responses are plain r²SCAN's. The spectrum is of independent electrons on a finer mesh, with the empty bands raised by HSE06's shift. Tauc's line is fitted where α is 30,000 to 200,000 per cm, and no gap is given where it ends well below the cells' lowest transitions. The index is at 633 nm, from ε∞ in a finite field, with that spectrum's dispersion.", "check_against_measurements": {"summary": "Against measurements on dense films and bulk glasses of oxides and oxynitrides, this method's mean error, and its root-mean-square error in a change, were: density 1% low and 5% (45 cases); Young's modulus 18% low and 21% (29 cases); index 1% high and 3% (34 cases); dielectric constant κ 3% low and 37% (76 cases); Tauc gap 13% low and 23% (31 cases, and 1 with no value). Over amorphous materials of all sorts, they were 1% high and 2% for 50 bond lengths, and 1% high and 13% for 53 coordination numbers. No formation energy or thermal conductivity was compared.", "properties": {"density": {"bar": "met", "least_change_taken_as_resolved": "12%"}, "Young's modulus": {"bar": "missed, with an error in a change of 21% (23% among films), against a bar of 11% and 64% for predicting no change", "least_change_taken_as_resolved": "26%"}, "refractive index": {"bar": "missed, with an error in a change of 4.1% among films, against a bar of 3.5% and 19% for predicting no change", "least_change_taken_as_resolved": "7%"}, "dielectric constant κ": {"bar": "missed, with an error in a change of 37% (45% among films), against a bar of 15% and 90% for predicting no change", "least_change_taken_as_resolved": "45%"}, "Tauc gap": {"bar": "missed, with an error in a change of 23%, against a bar of 9% and 39% for predicting no change", "least_change_taken_as_resolved": "26%"}, "mean bond length": {"bar": "missed, with an error in a change of 2.7% among films, against a bar of 2% and 22% for predicting no change", "least_change_taken_as_resolved": "4%"}, "mean coordination number": {"bar": "missed, with an error in a change of 13% (15% among films), against a bar of 10% and 69% for predicting no change", "least_change_taken_as_resolved": "17%"}}}, "atoms_in_the_cell": {"Li": 4, "Mg": 16, "O": 58, "Si": 20}, "density_g_per_cm3": 2.531, "youngs_modulus_gpa": 76.804, "mean_coordination": 4.3, "mean_bond_length_angstrom": 1.825, "formation_energy_ev_per_atom": -2.95, "bulk_modulus_gpa": 55.421, "shear_modulus_gpa": 30.261, "failures": [], "structure_from_the_learned_potential": {"cubic_cell_side_angstrom": 10.808, "positions_angstrom": {"Li": [[6.036, 4.141, 4.872], [3.722, 1.834, 5.636], [9.977, 10.059, 8.601], [6.141, 0.35, 1.158]], "Mg": [[4.885, 3.768, 7.332], [0.706, 8.078, 2.084], [3.091, 8.26, 6.914], [0.354, 1.105, 10.651], [3.598, 8.783, 1.479], [1.911, 5.62, 7.719], [6.527, 7.766, 0.244], [6.485, 6.779, 7.178], [7.994, 0.259, 3.862], [10.18, 0.785, 5.514], [0.7, 7.033, 5.432], [9.067, 6.824, 0.223], [5.529, 9.302, 5.883], [3.356, 1.33, 1.904], [9.677, 2.896, 2.342], [0.986, 6.445, 10.43]], "O": [[0.009, 0.563, 7.354], [3.775, 9.863, 4.764], [8.358, 1.701, 5.258], [3.846, 9.277, 10.159], [10.032, 1.261, 3.309], [1.762, 8.25, 0.302], [1.619, 8.776, 5.674], [2.669, 1.031, 6.96], [5.292, 2.296, 9.066], [1.598, 10.268, 9.115], [4.21, 6.602, 3.826], [8.234, 3.392, 7.228], [7.363, 6.049, 0.519], [1.388, 0.866, 1.589], [4.459, 4.674, 5.643], [0.172, 4.157, 2.772], [5.982, 7.985, 9.206], [8.316, 8.557, 0.672], [5.948, 5.096, 2.531], [2.279, 7.649, 8.634], [4.495, 9.576, 7.596], [9.759, 10.56, 10.508], [7.224, 0.991, 7.622], [1.355, 2.028, 9.124], [8.9, 5.671, 3.202], [8.423, 6.129, 7.884], [6.135, 10.58, 4.396], [10.377, 9.758, 2.105], [4.519, 10.36, 2.184], [7.185, 5.582, 5.393], [2.504, 6.359, 5.991], [9.107, 7.408, 5.067], [1.31, 4.788, 9.547], [7.946, 0.067, 1.851], [4.947, 1.765, 0.877], [0.536, 6.753, 3.575], [10.216, 7.113, 9.515], [3.984, 1.473, 3.77], [5.599, 4.202, 0.068], [2.249, 8.857, 2.937], [9.111, 9.992, 5.153], [0.14, 6.188, 7.101], [1.18, 0.011, 4.154], [3.02, 3.923, 7.962], [9.941, 2.525, 0.392], [7.848, 3.553, 1.302], [10.635, 6.385, 1.257], [6.015, 10.58, 9.647], [8.48, 4.207, 9.634], [5.921, 2.611, 6.085], [7.59, 1.762, 10.134], [6.854, 7.344, 3.508], [4.79, 7.341, 6.24], [7.193, 8.551, 6.468], [3.181, 3.167, 10.535], [9.622, 8.475, 7.369], [5.081, 7.502, 1.547], [6.252, 4.96, 8.106]], "Si": [[4.004, 6.156, 5.4], [0.378, 0.291, 2.738], [2.196, 9.529, 4.398], [4.776, 2.854, 10.564], [7.811, 4.617, 8.184], [2.296, 8.883, 9.689], [7.986, 6.438, 4.333], [5.506, 6.669, 2.866], [1.491, 0.766, 7.941], [7.415, 2.183, 6.452], [6.533, 1.187, 9.054], [8.513, 2.968, 10.67], [5.121, 9.321, 9.041], [6.692, 4.744, 1.125], [9.0, 9.986, 1.005], [9.851, 6.943, 7.972], [4.697, 0.034, 3.73], [8.706, 8.711, 5.995], [2.193, 3.473, 9.267], [10.508, 5.651, 2.764]]}}, "structure_relaxed_by_dft": {"cubic_cell_side_angstrom": 10.774, "positions_angstrom": {"Li": [[6.001, 4.099, 4.82], [3.705, 1.9, 5.597], [9.921, 10.051, 8.564], [6.12, 0.325, 1.162]], "Mg": [[4.874, 3.757, 7.299], [0.698, 8.046, 2.081], [3.079, 8.224, 6.885], [0.366, 1.109, 10.617], [3.578, 8.758, 1.479], [1.905, 5.598, 7.699], [6.506, 7.75, 0.241], [6.44, 6.813, 7.249], [7.981, 0.261, 3.84], [10.158, 0.794, 5.475], [0.689, 7.015, 5.426], [9.044, 6.798, 0.233], [5.509, 9.277, 5.853], [3.35, 1.35, 1.894], [9.635, 2.898, 2.351], [0.992, 6.416, 10.409]], "O": [[0.003, 0.569, 7.317], [3.77, 9.837, 4.75], [8.338, 1.707, 5.226], [3.84, 9.241, 10.127], [9.995, 1.259, 3.292], [1.758, 8.222, 0.31], [1.606, 8.754, 5.667], [2.674, 1.026, 6.924], [5.283, 2.28, 9.028], [1.597, 10.231, 9.077], [4.18, 6.594, 3.812], [8.198, 3.377, 7.216], [7.335, 6.036, 0.52], [1.397, 0.858, 1.577], [4.418, 4.626, 5.6], [0.192, 4.127, 2.804], [5.963, 7.937, 9.153], [8.289, 8.53, 0.663], [5.916, 5.073, 2.53], [2.277, 7.61, 8.607], [4.473, 9.543, 7.566], [9.74, 10.535, 10.464], [7.214, 0.966, 7.587], [1.349, 2.016, 9.083], [8.869, 5.64, 3.185], [8.382, 6.13, 7.87], [6.131, 10.553, 4.381], [10.342, 9.724, 2.096], [4.509, 10.322, 2.175], [7.155, 5.53, 5.375], [2.491, 6.341, 5.978], [9.072, 7.373, 5.065], [1.295, 4.767, 9.518], [7.921, 0.081, 1.837], [4.957, 1.755, 0.876], [0.536, 6.737, 3.575], [10.195, 7.1, 9.499], [3.98, 1.487, 3.751], [5.567, 4.201, 0.056], [2.232, 8.839, 2.93], [9.095, 9.962, 5.123], [0.131, 6.156, 7.085], [1.174, 0.028, 4.15], [3.019, 3.911, 7.939], [9.929, 2.529, 0.404], [7.812, 3.534, 1.3], [10.608, 6.345, 1.259], [6.011, 10.53, 9.621], [8.463, 4.207, 9.607], [5.891, 2.583, 6.066], [7.585, 1.753, 10.094], [6.829, 7.323, 3.506], [4.78, 7.304, 6.224], [7.165, 8.544, 6.46], [3.168, 3.14, 10.505], [9.598, 8.459, 7.35], [5.056, 7.475, 1.53], [6.213, 4.955, 8.092]], "Si": [[3.988, 6.123, 5.379], [0.381, 0.292, 2.725], [2.188, 9.511, 4.393], [4.766, 2.839, 10.526], [7.776, 4.613, 8.161], [2.286, 8.849, 9.658], [7.956, 6.397, 4.327], [5.481, 6.651, 2.857], [1.49, 0.758, 7.901], [7.391, 2.168, 6.426], [6.527, 1.172, 9.021], [8.5, 2.961, 10.638], [5.105, 9.286, 9.006], [6.662, 4.729, 1.12], [8.974, 9.961, 0.993], [9.82, 6.93, 7.958], [4.692, 0.046, 3.718], [8.678, 8.69, 5.976], [2.183, 3.455, 9.237], [10.485, 5.622, 2.77]]}}, "run_times": ["melt and quench on the learned potential PET-MAD-S 1.6 (with VASP's single points, to correct its pressure), 6 runs (98 atoms): 2,647 to 4,936 s each on 4 vCPUs (Intel Xeon).", "r²SCAN+rVV10 relaxation in VASP, 6 runs (98 atoms): 313 to 808 s each on 16 vCPUs (AMD EPYC).", "r²SCAN response to a field in VASP, 4 runs (98 atoms): 1,033 to 1,738 s each on 16 vCPUs (AMD EPYC).", "r²SCAN+rVV10 force constants in VASP, 4 runs (98 atoms): 424 to 807 s each on 16 vCPUs (AMD EPYC).", "r²SCAN+rVV10 elastic constants in VASP, 5 runs (98 atoms): 650 to 1,011 s each on 16 vCPUs (AMD EPYC).", "HSE06 levels in VASP, 4 runs (98 atoms): 122 to 151 s each on 16 vCPUs (AMD EPYC).", "r²SCAN optical spectrum in VASP, 4 runs (98 atoms): 543 to 679 s each on 16 vCPUs (AMD EPYC, Intel Xeon).", "r²SCAN+rVV10 elastic constants in VASP, with no result: 986 s on 16 vCPUs (AMD EPYC).", "r²SCAN response to a field in VASP (again, by damped steps, as the Born charges had missed their sum rule) (98 atoms): 1,427 s on 16 vCPUs (Intel Xeon)."]}